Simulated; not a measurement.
{"formula": "NaSn2(PO4)3", "space_group": "R-3c", "property": "relaxed structure and formation energy", "method": {"name": "r²SCAN", "program": "dft", "known_error": "On oxides and halides in our tests, it missed measured formation enthalpies by 0.07 eV per atom and volumes by 1% on average. Its competing phases and elements may have used any of our builds. Put on one zero, their energies agreed within 0.13 meV per atom in nine of ten, but about one magnetic run in fifty ended in another state."}, "notes": ["A learned potential took the relaxation's first steps, and DFT finished it. No distortion of lower symmetry was looked for, except any that an order of spins or orbitals brings, so the crystal may be unstable against one.", "The values with spin–orbit coupling rest on a further run, with no atom moved. All the others leave it out.", "The hull is built from a list of measured and predicted phases of these elements, in the same method. Most of those were relaxed by a learned potential and then loosely by DFT, which in a few left the potential's cell as it was.", "A label such as O1 counts that element's sites, in the structure's order.", "Through its 6 O, Na shares faces with 2 Sn, and corners with 6 P. Through its 6 O, Sn shares a face with 1 Na, and corners with 6 P. Through its 4 O, P shares corners with 2 Na and 4 Sn.", "The formation energy is relative to bcc Na, grey Sn, black P (measured enthalpies usually start from red P or else from white P, which lies higher) and O₂ molecules.", "The gap in r²SCAN is typically 20 to 30% too narrow, by our tests."], "values": {"formation_energy_eV_per_atom": -2.268, "energy_above_hull_meV_per_atom": 0, "cohesive_energy_eV_per_atom": 5.15, "band_gap_eV": 4.18, "gap_is_direct": true, "least_direct_gap_eV": 4.18, "density_g_per_cm3": 3.75, "volume_Å3_per_atom": 13.41, "magnetic_order": "none", "formation_energy_with_spin_orbit_eV_per_atom": -2.265, "band_gap_with_spin_orbit_eV": 4.18, "least_direct_gap_with_spin_orbit_eV": 4.18, "dimensions_of_bonding": 3, "is_polar": false, "nearest_neighbours_Å": {"P–O": 1.53, "Sn–O": 2.01, "Na–O": 2.45}, "neighbours": {"Na": "6 O at 2.45 Å", "Sn": "6 O (3 at 2.01 and 3 at 2.04 Å) [SnO₆ octahedron, angles 82 to 95°]", "P": "4 O at 1.53 Å", "O1": "1 P at 1.53 Å and 1 Sn at 2.01 Å (P–O–Sn 154°)", "O2": "1 P at 1.53 Å, 1 Sn at 2.04 Å (P–O–Sn 141°) and 1 Na at 2.45 Å"}, "shortest_distances_of_other_pairs_Å": {"Na–Sn": 3.23}, "lowest_mixture_of_other_formulas": [{"formula": "SnP2O7", "space_group": "P-1", "share_of_atoms": 0.556, "formation_energy_eV_per_atom": -2.238, "structure_is_from": "the Materials Project"}, {"formula": "Na2Sn(PO4)2", "space_group": "P-3", "share_of_atoms": 0.361, "formation_energy_eV_per_atom": -2.317, "structure_is_by_analogy": true}, {"formula": "SnO2", "space_group": "P4_2/mnm", "share_of_atoms": 0.083, "formation_energy_eV_per_atom": -1.869, "structure_is_from": "the Materials Project"}], "energy_above_that_mixture_meV_per_atom": -32}, "structure": {"cell": {"a": 8.673, "c": 22.231}, "sites": [["Na", "6b", 0, 0, 0], ["Sn", "12c", 0, 0, 0.1452], ["P", "18e", 0.2926, 0, 0.25], ["O", "36f", 0.0182, 0.2053, 0.1929], ["O", "36f", 0.0222, 0.1887, 0.9146]], "relaxed_in": "r²SCAN", "before_relaxation": {"source": "a calculated one from the Materials Project", "space_group": "R-3c", "cell": {"a": 8.755, "c": 22.551}, "sites": [["Na", "6b", 0, 0, 0], ["Sn", "12c", 0, 0, 0.1458], ["P", "18e", 0.2928, 0, 0.25], ["O", "36f", 0.0196, 0.2071, 0.1931], ["O", "36f", 0.0218, 0.1884, 0.9144]]}}, "notes_on_the_results": {"notes": ["Another structure of this formula, one from the Materials Project in space group R-3, lies 1 meV per atom below the crystal, which counts as a tie, and has nearly the same volume.", "The relaxed crystal is itself among the listed phases, one from the Materials Project, and the Materials Project or the COD lists a sample in its space group.", "No moments survive from a start with parallel spins.", "The band gap is direct, at Γ."]}, "run_times": {"relaxation_and_ground_state": ["The learned potential PET-MAD, first guess at the structure, which DFT may not use (36 atoms): 14 s on 4 vCPUs (AMD EPYC).", "r²SCAN single point, 2 runs (36 atoms): 10 s (16 k-points) and 20 s (25 k-points, spin-polarised) on 4 vCPUs (AMD EPYC).", "r²SCAN single point (36 atoms, 108 k-points): 12 s on 16 vCPUs (AMD EPYC).", "r²SCAN relaxation (36 atoms, 25 k-points, 5 steps): 10 s on 16 vCPUs (AMD EPYC).", "r²SCAN single point with band energies (36 atoms, 25 k-points, bands at 35 k-points): 14 s on 16 vCPUs (AMD EPYC).", "r²SCAN single point with band energies (36 atoms, 25 k-points, bands at 3 k-points): 15 s on 4 vCPUs (AMD EPYC).", "r²SCAN+SOC single point with band energies (36 atoms, 16 k-points, bands at 8 k-points): 16 s on 16 vCPUs (AMD EPYC).", "Together these used 18 vCPU-minutes."]}}